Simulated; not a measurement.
{"formula": "KMnCl3", "space_group": "Pnma", "property": "band gap and magnetic moments under pressure", "method": {"name": "r²SCAN+U (U = 1.7 eV on Mn), from cells of slightly less and more volume with the shape and atoms relaxed, at 0 K", "program": "dft", "known_error": "In our tests of r²SCAN on nine mostly stiff crystals without moments, the gap's dE/d ln V was on average 1.0 eV from the measured one and its dE/dP 7 meV per GPa, though a soft crystal's error per GPa can be many times that, and those tests say nothing of a magnet's slopes."}, "notes": ["The remaining notes are on the crystal's structure and ground state.", "In our tests on five chlorides and bromides, the gap in r²SCAN with a U was up to 1.5 eV too narrow.", "r²SCAN+U can choose the wrong magnetic order, or give one to a crystal that really has none."], "caution": "Some of these results are doubtful; see the notes after them.", "values": {"gap_slope_with_pressure_meV_per_GPa": -20.2, "gap_slope_with_log_volume_eV": 0.68, "least_direct_gap_slope_with_log_volume_eV": null, "log_moment_slope_with_log_volume": 0.08, "hydrostatic_bulk_modulus_GPa": 33.8}, "structure": {"cell": {"a": 7.136, "b": 9.994, "c": 6.98}, "sites": [["K", "4c", 0.0546, 0.25, 0.4852], ["Mn", "4a", 0, 0, 0], ["Cl", "4c", 0.4917, 0.25, 0.5687], ["Cl", "8d", 0.2068, 0.5349, 0.7055]], "relaxed_in": "r²SCAN+U (U = 1.7 eV on Mn)", "starting_structure": "a calculated one from the Materials Project"}, "ground_state": {"method": "r²SCAN+U", "program": "dft", "energy_above_hull_meV_per_atom": 5, "band_gap_eV": 4.66, "magnetic_order": "antiferromagnetic"}, "notes_on_the_results": {"notes": ["With 2% less and more volume (steps of 0.02 in ln V), and the shape and atoms relaxed, in the same magnetic order, the pressure changes by +0.71 and −0.65 GPa, which is a bulk modulus of 33.8 GPa. Each 1% of volume changes a by 0.30%, b by 0.30% and c by 0.40%.", "The r²SCAN+U gap changes by −16 meV when squeezed and by +11 meV when stretched, so dE/d ln V is 0.68 eV and dE/dP is −20.2 meV per GPa.", "The least direct gap changes by −12 meV when squeezed and by −1 meV when stretched. Those make no single slope. The squeezed side alone gives a dE/d ln V of 0.60 eV and the stretched side −0.06, and neither counts as a result.", "The integral of the spin density's size, which is 0.97 μB per atom, changes by −0.16% when squeezed and by +0.16% when stretched, so d ln m/d ln V is 0.08.", "A slope of under 1 eV in the volume is within the method's error, so even its sign is unsure.", "The remaining notes are on the crystal's structure and ground state.", "The crystal lies 5 meV per atom above another structure of this formula, one from the Materials Project in space group Pnma too but with its atoms arranged differently."]}, "run_times": {"this_property": ["r²SCAN+U relaxation in a fixed cell, 8 runs (20 atoms, 72 k-points, spin-polarised): from 21 s (1 step) to 37 s (3 steps) on 16 vCPUs (AMD EPYC), summing to 4.0 min.", "r²SCAN+U single point with band energies, 3 runs (20 atoms, 72 k-points, bands at 39 k-points, spin-polarised): 25 to 32 s each on 16 vCPUs (AMD EPYC), summing to 86 s.", "Together these used 87 vCPU-minutes."]}}